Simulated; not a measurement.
{"formula": "Ni9CuGa2", "space_group": "P4/mmm", "property": "orbital make-up of the electronic states", "method": {"name": "r²SCAN, with Löwdin's projections of the states", "program": "our DFT code", "known_error": "In our tests on 61 crystals, our DFT code and VASP agreed within 0.05 eV on a centre and 1 point on a share nine times in ten, but another choice of orbitals often changes a share by 10 to 60% of itself, and typically moves a centre by 0.1 eV, or by 0.3 for an early metal's d and 0.7 for a metal's p."}, "notes": ["Our DFT code projects the states on free atoms' orbitals, made orthogonal by Löwdin's method, and our own script averages over energy, so counts and shares are approximate.", "A shell's centre is the mean energy of the middle 80% of its filled states, over all its element's atoms, and its marks are the means around their 10% and 90% points. Its count includes its share of the bonds, so a formally empty shell has one too.", "Energies are from the Fermi level, and states are counted down to −12 eV, or −17 for Ga 4s and Ga 4p. A shell may have gaps between its marks, so its centre is a mean and needn't be a level. Weight in a distant band can pull a mark far out, and the centre too.", "Densities of states are of both spins, and are converged to about 5%, except beside narrow peaks and in dips. Those at the Fermi level are averaged over about 0.1 eV, so beside a steep edge they take in its tail.", "The rest of the states lies in shells that aren't named, such as most elements' outer s, or in no orbital, as between the atoms. Most metals' empty p shells aren't projected on, so their neighbours' counts and shares take in part of that weight.", "The remaining notes are on the crystal's structure and ground state.", "r²SCAN can give a metal moments that are too large, or that the real one lacks, and can choose the wrong order."], "structure": {"cell": {"a": 3.531, "c": 10.548}, "sites": [["Ni", "1a", 0, 0, 0], ["Ni", "2e", 0, 0.5, 0.5], ["Ni", "2g", 0, 0, 0.3324], ["Ni", "4i", 0, 0.5, 0.1641], ["Cu", "1c", 0.5, 0.5, 0], ["Ga", "2h", 0.5, 0.5, 0.3314]], "relaxed_in": "r²SCAN", "starting_structure": "a calculated one from the Alexandria database"}, "values": {"filled_shells": {"Ni 3d": {"electrons_per_atom": 8.8, "centre_eV": -2.0, "lower_mark_eV": -3.9, "upper_mark_eV": -0.6}, "Cu 3d": {"electrons_per_atom": 9.7, "centre_eV": -3.1, "lower_mark_eV": -4.4, "upper_mark_eV": -1.2}, "Ga 4s": {"electrons_per_atom": 1.3, "centre_eV": -7.64, "lower_mark_eV": -9.9, "upper_mark_eV": -2.8}, "Ga 4p": {"electrons_per_atom": 2.6, "centre_eV": -4.38, "lower_mark_eV": -7.5, "upper_mark_eV": -1.8}}, "states_at_the_fermi_level_per_eV_per_atom": 0.68, "mean_states_per_eV_per_atom_in_ranges_from_the_fermi_level": {"−1.5 to 0 eV": 1.94, "−0.3 to 0 eV": 0.7, "0 to 0.3 eV": 0.77, "0 to 1.5 eV": 0.47}, "shares_at_the_fermi_level_percent": {"Ni 3d": 78, "Cu 3d": 4, "Ga 4p": 4, "Ga 4s": 3, "the rest": 12}, "states_at_the_fermi_level_per_eV_per_atom_of_its_element": {"Ni 3d": 0.7, "Cu 3d": 0.36, "Ga 4s": 0.11, "Ga 4p": 0.15}}, "ground_state": {"method": "r²SCAN", "program": "our DFT code", "energy_above_hull_meV_per_atom": 27, "magnetic_order": "ferromagnetic"}, "notes_on_the_results": {"notes": ["Within 1.5 eV of the Fermi level the density of states, per eV and atom and averaged over about 0.1 eV, is highest (2.79) at −1.10 eV. It stays above half of that from −2.98 to −0.43 eV, which reaches beyond those 1.5 eV. Within 1.5 eV of the Fermi level it is lowest (0.27) at +1.00 eV."]}, "run_times": {"this_property": ["Our DFT code, r²SCAN single point with density of states (12 atoms, 400 k-points, 2,527-point k-mesh for the density of states, spin-polarised): 66 s on 16 vCPUs (AMD EPYC)."]}}